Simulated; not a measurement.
{"guest": "Ga", "face": "NbSi₂(10-12)", "about": "Ga in place of Nb, from the face inwards. That bears on whether it gathers at the face of a growing film of NbSi2, or is buried in it. The face was cut from the crystal with a = 4.81, c = 6.61 Å, with Si outermost.", "method": "Plane-wave PAW DFT in VASP 6.6.1, with its usual datasets at 450 eV. rev-vdW-DF2 made the structures, from the proposals of the learned potential PET-MAD. RPBE, BEEF-vdW and r²SCAN+rVV10 are single points on those, with all lengths scaled to each one's own lattice. The face is an ideal one, in a small cell with no other defect, and energies are electronic unless they say otherwise. The slab is Nb24Si52, 10.2 Å thick with its lowest 24 atoms held, in a cell of 1.02 nm² by 23.9 Å. Its k-mesh is 2×2 shifted for structures and 4×3 shifted for energies, which are extrapolated from a Gaussian smearing of 0.2 eV, and have a dipole correction. The slab's runs have no spin, and each state was tested for a magnet from one start in rev-vdW-DF2. As the clean slab relaxed, an atom moved by 0.39 Å from the ideal cut. Against rev-vdW-DF2's, lengths are +0.5% in RPBE, +0.0% in BEEF-vdW, -0.4% in r²SCAN+rVV10. The guest is counted from GaH3 less 3/2 H2, in the gas, and the atom that it replaces from solid Nb, which needn't be in equilibrium with this compound.", "search": "One Nb atom was replaced in each of 4 of its planes. At each site, PET-MAD relaxed 32 starts up to 1.5 Å off the site, and DFT the lowest one or two that stayed within 2.4 Å of it and left the other atoms on theirs. Any structure in which whole planes of the film had slid was set aside, even if lower, since these values are for the unfaulted film. The guest may be lower between the atoms, on top of the face, or where a neighbour has filled the site, none of which is sought here, and nor is any barrier.", "known_errors": ["Our check against measurements, mostly quoted ones, had only lone atoms in pure metals, with no halogen and only two on a lattice site. It added the interstitials' zero-point energies. For the deepest H's energy against the enthalpy of solution in the bulk, in 14 cases (H), rev-vdW-DF2 was off by a mean 0.11 eV (24% of their mean size), and by 21% in the changes between them, which met our mark. The first figure is 42% in RPBE, 52% in BEEF-vdW and 23% in r²SCAN+rVV10. For the face's state against the deepest, beside the enthalpy of segregation, in 15 cases (C, S, Si and H), rev-vdW-DF2 was off by a mean 0.29 eV (23% of their mean size), and by 56% in the changes between them, which missed our mark. The first figure is 25% in RPBE, 25% in BEEF-vdW and 30% in r²SCAN+rVV10. Those on a lattice site were off by 0.70 eV (50%) and 0.75 eV (79%), against measurements that we had marked beforehand as weak.", "In random samples, the differences between a case's states and tops moved by a mean 0.01 eV (1% of their mean size) and at most 0.10 eV, in 174 cases, with two more k-points each way in rev-vdW-DF2. Lone atoms' formation energies then moved by a mean 0.01 eV (1% of their mean size) and at most 0.14 eV, in 171 cases. The Bader charges' grid wasn't tested.", "Our DFT code, a second code with its own datasets, differed on the energies between states and tops by a mean 0.02 eV (1% of their mean size) and at most 0.14 eV, in 122 cases, and in r²SCAN+rVV10 by a mean 0.02 eV (1% of their mean size) and at most 0.15 eV, in 122 cases. It didn't repeat the formation energies.", "On lattice sites, a larger slab moved those differences in rev-vdW-DF2 by a mean 0.11 eV (13% of their mean size) and at most 0.53 eV, in 18 cases, and the formation energies by a mean 0.09 eV (5% of their mean size) and at most 0.59 eV, in 20 cases.", "Between the atoms, a larger slab moved those differences in rev-vdW-DF2 by a mean 0.08 eV (4% of their mean size) and at most 0.37 eV, in 9 cases, and the formation energies by a mean 0.05 eV (4% of their mean size) and at most 0.20 eV, in 9 cases.", "With three times the starts, on the same potential, 1 of 119 states and 1 of 15 tops were new or over 0.05 eV lower."], "sites": [{"site_under_the_outermost_atoms_Å": 0.7, "the_guest_lies": "in the site", "formation_energy_eV": {"rev-vdW-DF2": 0.03, "RPBE": 0.36, "BEEF-vdW": 0.12, "r²SCAN+rVV10": 0.18, "range": "0.33 eV, 191% of their mean size", "signs": "too near zero to tell"}, "energy_over_that_at_4.1_Å_eV": {"rev-vdW-DF2": -2.32, "RPBE": -2.28, "BEEF-vdW": -2.48, "r²SCAN+rVV10": -2.45, "range": "0.20 eV, 8% of their mean size", "signs": "agree"}, "in_rev-vdW-DF2": {"move_off_the_site_Å": 0.71, "height_over_the_clean_face's_outermost_atoms_Å": -0.3, "nearest_neighbours_Å": {"Si": [2.73, 2.77, 2.77, 2.77, 3.09, 3.31], "Nb": [2.87]}, "bader_charge_e": 0.23, "largest_move_of_a_film_atom_Å": 1.11, "it_and_its_neighbours_Å": "Ga 0.00 0.00 -0.30; Si -0.78 -0.43 -2.88; Si 1.56 -1.51 -2.02; Si -2.05 1.45 -1.47; Si 2.71 -0.51 -0.07; Nb -0.82 -2.60 -1.20; Si -2.71 -1.39 0.22; Si 0.25 2.54 -2.41"}}, {"site_under_the_outermost_atoms_Å": 1.2, "the_guest_lies": "in the site", "formation_energy_eV": {"rev-vdW-DF2": 0.18, "RPBE": 0.6, "BEEF-vdW": 0.39, "r²SCAN+rVV10": 0.52, "range": "0.42 eV, 99% of their mean size", "signs": "agree"}, "energy_over_that_at_4.1_Å_eV": {"rev-vdW-DF2": -2.17, "RPBE": -2.04, "BEEF-vdW": -2.21, "r²SCAN+rVV10": -2.11, "range": "0.17 eV, 8% of their mean size", "signs": "agree"}, "in_rev-vdW-DF2": {"move_off_the_site_Å": 0.72, "height_over_the_clean_face's_outermost_atoms_Å": -0.54, "nearest_neighbours_Å": {"Si": [2.73, 2.86, 2.91, 2.94, 2.95, 3.11, 3.19], "Nb": [3.12, 3.23]}, "bader_charge_e": 0.21, "largest_move_of_a_film_atom_Å": 0.82, "it_and_its_neighbours_Å": "Ga 0.00 0.00 -0.54; Si -2.58 -0.85 -0.36; Si 2.19 1.20 -1.94; Si 0.86 -0.69 -3.23; Si -1.45 -1.73 -2.42; Si -1.47 2.48 0.11; Si 2.76 -1.37 -0.15; Nb 0.92 -2.83 -1.50; Si -2.63 1.16 -1.92; Nb 0.93 3.09 -0.74"}}, {"site_under_the_outermost_atoms_Å": 3.3, "the_guest_lies": "in the site", "formation_energy_eV": {"rev-vdW-DF2": 1.89, "RPBE": 2.21, "BEEF-vdW": 2.13, "r²SCAN+rVV10": 2.13, "range": "0.32 eV, 15% of their mean size", "signs": "agree"}, "energy_over_that_at_4.1_Å_eV": {"rev-vdW-DF2": -0.46, "RPBE": -0.43, "BEEF-vdW": -0.47, "r²SCAN+rVV10": -0.5, "range": "0.07 eV, 15% of their mean size", "signs": "agree"}, "in_rev-vdW-DF2": {"move_off_the_site_Å": 0.3, "height_over_the_clean_face's_outermost_atoms_Å": -3.32, "nearest_neighbours_Å": {"Si": [2.52, 2.58, 2.63, 2.68, 2.78, 2.83, 2.87, 2.88, 3.02], "Nb": [2.96]}, "bader_charge_e": 0.18, "largest_move_of_a_film_atom_Å": 0.22, "it_and_its_neighbours_Å": "Ga 0.00 0.00 -3.32; Si -0.94 -0.68 -5.56; Si 0.35 0.48 -0.82; Si 1.47 -1.79 -4.58; Si -2.18 1.34 -4.13; Si -2.38 -1.04 -2.33; Si 0.28 2.60 -2.26; Si 0.25 2.32 -4.99; Si 0.26 -2.02 -1.28; Nb -0.92 -2.79 -3.72; Si 2.71 -0.94 -2.37"}}, {"site_under_the_outermost_atoms_Å": 4.1, "the_guest_lies": "in the site", "formation_energy_eV": {"rev-vdW-DF2": 2.34, "RPBE": 2.64, "BEEF-vdW": 2.6, "r²SCAN+rVV10": 2.63, "range": "0.30 eV, 12% of their mean size", "signs": "agree"}, "in_rev-vdW-DF2": {"move_off_the_site_Å": 0.3, "height_over_the_clean_face's_outermost_atoms_Å": -4.06, "nearest_neighbours_Å": {"Si": [2.57, 2.69, 2.71, 2.73, 2.74, 2.8, 2.89, 2.96, 2.99], "Nb": [2.9, 3.09]}, "bader_charge_e": 0.2, "largest_move_of_a_film_atom_Å": 0.24, "it_and_its_neighbours_Å": "Ga 0.00 0.00 -4.06; Si -0.28 -2.37 -5.03; Si 0.90 2.23 -2.84; Si 2.18 1.29 -5.03; Si 2.38 -1.02 -3.20; Si -0.19 -0.15 -6.79; Si -1.45 1.11 -1.93; Si -0.21 -2.14 -2.13; Nb 0.92 -0.01 -1.31; Si -0.22 2.34 -5.85; Si -2.73 -0.94 -3.27; Nb 2.17 -1.24 -5.87"}}], "run_times": ["rev-vdW-DF2 single points on a crystal at several volumes in VASP, 2 runs (1 to 9 atoms): 382 to 774 s each on 16 vCPUs (AMD EPYC).", "RPBE single points on a crystal at several volumes in VASP, 2 runs (1 to 9 atoms): 25 to 153 s each on 16 vCPUs (AMD EPYC, Intel Xeon).", "BEEF-vdW single points on a crystal at several volumes in VASP, 2 runs (1 to 9 atoms): 380 to 795 s each on 16 vCPUs (AMD EPYC).", "r²SCAN+rVV10 single points on a crystal at several volumes in VASP, 2 runs (1 to 9 atoms): 96 to 637 s each on 16 vCPUs (AMD EPYC).", "a search with the learned potential PET-MAD, 5 runs (76 atoms): 60 to 96 s each on 16 vCPUs (AMD EPYC).", "rev-vdW-DF2 relaxation of a slab in VASP, with the learned potential PET-MAD choosing the steps, 8 runs (76 atoms): 799 to 2,050 s each on 16 vCPUs (AMD EPYC, Intel Xeon).", "rev-vdW-DF2 single point on a slab in VASP, with Bader's charges by critic2, 6 runs (76 atoms): 550 to 996 s each on 16 vCPUs (AMD EPYC, Intel Xeon).", "RPBE, BEEF-vdW and r²SCAN+rVV10 single points on a slab in VASP, 5 runs (76 atoms): 3,858 to 6,529 s each on 16 vCPUs (AMD EPYC).", "rev-vdW-DF2 test for spin in VASP, 5 runs (76 atoms): 903 to 1,706 s each on 16 vCPUs (AMD EPYC, Intel Xeon).", "rev-vdW-DF2 relaxation of a molecule, and its single points in four functionals, in VASP, 2 runs (2 to 4 atoms): 132 to 321 s each on 16 vCPUs (AMD EPYC)."]}